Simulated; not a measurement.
{"formula": "HfTeSe", "space_group": "P3m1", "property": "Bader charges", "method": {"name": "r²SCAN+rVV10, with Bader's analysis of the density", "program": "our DFT code", "known_error": "In our tests on over 100 crystals, our DFT code's and VASP's mean charges of an element differed by 0.01 e in the median, and by about 0.3 e at most, in perchlorates, where our DFT code's match a calculation with all the electrons."}, "notes": ["A Bader charge is not an oxidation state: in a salt it's usually smaller, and in an alloy it also counts how the atoms share the space.", "Our own script averages the atoms' charges, and gives any maximum of the density on a bond between two like atoms of a non-metal or metalloid to those atoms.", "Electrons between the atoms, as in an electride, count as an atom's unless the density has a maximum there.", "The values leave out spin–orbit coupling."], "caution": "The crystal's structure or ground state is in some doubt; see the notes after the results.", "values": {"mean_charges_e": {"Hf": 1.94, "Te": -0.87, "Se": -1.08}, "mean_basin_volumes_Å3": {"Hf": 13.9, "Te": 37.8, "Se": 32.4}}, "structure": {"cell": {"a": 3.865, "c": 6.508}, "sites": [["Hf", "1a", 0, 0, 0], ["Te", "1b", "1/3", "2/3", 0.2807], ["Se", "1c", "2/3", "1/3", 0.775]], "relaxed_in": "r²SCAN+rVV10", "starting_structure": "a calculated one from the Materials Project"}, "ground_state": {"method": "r²SCAN+rVV10", "program": "our DFT code", "energy_above_hull_meV_per_atom": 8, "magnetic_order": "none"}, "notes_on_the_results": {"notes": ["The remaining notes are on the crystal's structure and ground state.", "The ground state's bands, in r²SCAN+rVV10, touch or overlap only slightly, and that functional can close a real gap.", "Spin–orbit coupling takes the ground state's density of states at the Fermi level from 0.03 to 0.10 per eV per atom."]}, "run_times": {"this_property": ["Our DFT code, r²SCAN+rVV10 single point with Bader charges (3 atoms, 2,890 k-points): 28 s on 4 vCPUs (AMD EPYC)."]}}